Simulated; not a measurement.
{"formula": "Pb2As3O6Br", "space_group": "P2_1/m", "property": "lattice thermal conductivity", "of": {"temperature_K": 600}, "method": {"name": "the phonons' Boltzmann equation with three-phonon, four-phonon and isotope scattering, and wave-like tunnelling between branches, on forces from r²SCAN", "program": "The DFT code, phono3py 4.13 and FourPhonon 1.3, with our own scripts for the force constants", "known_error": "In our tests near 300 K, some in PBEsol, crystals that were too anharmonic for this method or had imaginary modes came out at 0.3 to 4 times the measured value."}, "notes": ["The crystal is taken as perfectly ordered, and any mixing of its elements on one kind of site, as in a solid solution, would usually lower the conductivity, and greatly if their masses differ widely.", "An element's sites are numbered in the order in which the structure lists them.", "Wavevectors q are in the reciprocal axes of the conventional cell.", "The vibrations are calculated without spin–orbit coupling, which can shift them with such heavy atoms.", "The remaining notes are on the crystal's structure and ground state.", "The gap in r²SCAN is typically 20 to 30% too narrow, by our tests.", "With spin–orbit coupling a gap in r²SCAN is usually too narrow, so it needn't be nearer the real one than the gap without."], "caution": "Some of these results are doubtful; see the notes after them.", "structure": {"cell": {"a": 8.344, "b": 5.378, "c": 10.776, "beta": 107.48}, "sites": [["Pb", "2e", 0.0315, 0.25, 0.221], ["Pb", "2e", 0.157, 0.25, 0.6076], ["As", "2e", 0.6002, 0.25, 0.1845], ["As", "2e", 0.6037, 0.25, 0.8352], ["As", "2e", 0.7346, 0.25, 0.5831], ["O", "2e", 0.7655, 0.25, 0.7597], ["O", "2e", 0.7998, 0.25, 0.2977], ["O", "4f", 0.1185, 0.509, 0.4087], ["O", "4f", 0.4809, 0.0032, 0.7368], ["Br", "2e", 0.1919, 0.25, 0.9236]], "relaxed_in": "r²SCAN", "starting_structure": "a calculated one from the Materials Project"}, "values": {"conductivity_W_per_m_K": null}, "ground_state": {"method": "r²SCAN", "program": "dft", "energy_above_hull_meV_per_atom": 0, "magnetic_order": "none"}, "notes_on_the_results": {"notes": ["The conductivity isn't settled, since at 600 K the calculated widths of its phonons are on average 15.3% of their frequencies, counting none as over 100%, and we trust this perturbation theory only up to 8%. Without four-phonon scattering, whose calculated rates are unsure once they are so high, the mean width would be 9.3%. The fitted force constants give no imaginary phonon.", "The solution itself came to 0.60 W/(m K), as a mean over directions. That and the figures below may be far off, and count as no values. In our tests, crystals that were too anharmonic mostly came out at 0.4 to 0.9 times their measured conductivities, but CuI at 4 times. The force constants were fitted to the forces in 70 randomly displaced supercells, with Born charges found by perturbation theory with r²SCAN.", "By direction, the solution came to 0.53 W/(m K) along a, 0.96 along b and 0.34 along c, and its principal values are 0.29, 0.54 and 0.96. The lowest lies 10° from the normal to a and b.", "The heat capacity is 2.03 MJ/(m³ K). In displacements as large as classical thermal motion's, the cubic forces are 22% of the harmonic ones. The strongest bonds set that figure, which says little of a loosely held atom. Over all the modes, most of which carry little heat, the phonons' widths are on average 15.3% of their frequencies, and would be 9.3% without four-phonon scattering. Four-phonon collisions make 29% of the scattering of those that carry the heat.", "Half of the heat is carried by phonons below 80 cm⁻¹, and nine tenths below 573, in a spectrum that reaches 784 and whose widest gap runs from 423 to 478. Half is carried by free paths of over 0.72 nm, in modes that hold 4.5% of the heat capacity. Half is carried by phonons that are faster than 1.4 km/s, and half by those that live longer than 0.45 ps. These medians follow whichever modes still carry the heat, so more scattering can raise them. Those figures are of the mean over directions. In the worst one, half of the heat is carried by modes that hold 0.21% of the heat capacity, and the carriers' velocities have a median component that way of 1.00 km/s, and their lifetimes a median of 2.2 ps. In the best, those are 4.7%, 1.4 km/s and 0.28 ps.", "By frequency, in steps of 100 cm⁻¹ from zero, the shares of the heat are 53, 19, 9, 3, 1, 7 and 7%, with 1% above 700. By branch, counted from the lowest at each wavevector, the first 6 carry 10, 16, 10, 5, 1 and 1%, and the other 66 together 57%.", "These are the 8 modes with the largest shares of the heat on this mesh of 225 wavevectors, each with its number of equivalent wavevectors, its frequency, speed and lifetime, and their joint share: branch 2 at q = (0, 1/9, 0), ×2, 11 cm⁻¹, 1.8 km/s, 12 ps, 2.5%; branch 3 at q = (0, 0, 1/5), ×2, 15 cm⁻¹, 2.2 km/s, 7.7 ps, 2.3%; branch 2 at q = (0, 1/9, 1/5), ×4, 15 cm⁻¹, 1.6 km/s, 5.5 ps, 1.6%; branch 2 at q = (1/5, 0, −1/5), ×2, 14 cm⁻¹, 1.4 km/s, 8.8 ps, 1.4%; branch 2 at q = (1/5, 1/9, 0), ×4, 20 cm⁻¹, 1.7 km/s, 3.9 ps, 1.4%; branch 3 at q = (1/5, 0, 0), ×2, 21 cm⁻¹, 2.3 km/s, 3.2 ps, 1.3%; branch 2 at q = (1/5, 0, 0), ×2, 11 cm⁻¹, 1.4 km/s, 8.6 ps, 1.2%; branch 1 at q = (0, 1/9, 1/5), ×4, 11 cm⁻¹, 1.4 km/s, 4.4 ps, 1.0%. The modes nearest Γ also stand for the longer waves that the mesh misses, so their shares, and those of the lowest frequencies, depend on the mesh. The four-phonon rates are sampled at random, so the lifetime and share of a mode that is scattered mostly that way can be far off.", "It would be 19% higher without four-phonon scattering, the same with one isotope of each element, and the same by relaxation times, which treat every collision as resisting the flow. Tunnelling between modes gives 64% of it, or 0.38 W/(m K), which is left out of the shares of the heat above. Our own correction for the longest sound waves, which phono3py's mesh samples poorly, gives 3% of the conductivity. In grains of 100 nm, whose walls scatter every phonon, it is 0.59 W/(m K), or 98% as much. That includes 0.38 W/(m K) of tunnelling, which was calculated again with the walls' scattering added to the modes' widths. Of the heat in those grains, tunnelling aside, half is carried below 88 cm⁻¹ and nine tenths below 575, and the lowest three branches carry 35%. With tunnelling, the conductivity within such a grain is 0.52 W/(m K) along a, 0.95 along b and 0.34 along c. Tunnelling isn't calculated again for the mean values without four-phonon scattering and with one isotope of each element, but is held at 0.38 W/(m K).", "By the fitted force constants, the lowest optical mode at Γ is 27 cm⁻¹, moving the atoms mostly along a, with 59% of its kinetic energy on Pb (47% on Pb1 and 12% on Pb2), 23% on As and 12% on O; and the lowest mode of the waves that double the cell, at q = (0, 0, 1/2), is 11 cm⁻¹, moving the atoms mostly along b, with 64% of its kinetic energy on Pb (35% on Pb2 and 29% on Pb1) and 24% on As (10% on As3). Under 40 cm⁻¹ the fit can be off by tens of cm⁻¹, and can hide a weak instability. A mode can be low because its atoms are heavy, so these shares needn't show which atom is held most loosely.", "At 600 K its phonons are strongly damped. Heat then also shifts their frequencies, which is left out, and can change the value by a third or more.", "A separate calculation of its harmonic spectrum, by frozen waves, found no imaginary mode at its own wavevectors."]}, "run_times": {"this_property": ["Drawing of randomly displaced supercells: 2 s on 4 vCPUs (AMD EPYC).", "r²SCAN single point, 72 runs: from 8 s (72 atoms, 3 k-points) to 36 s (120 atoms, 4 k-points) on 16 vCPUs (AMD EPYC), summing to 21 min.", "r²SCAN single point, 2 runs (72 atoms, 2 k-points): 24 to 26 s each on 4 vCPUs (AMD EPYC).", "r²SCAN DFPT permittivity and Born charges with their ground state (24 atoms, 24 k-points, further k-points of its own for the field's response): 40 s on 16 vCPUs (AMD EPYC).", "phono3py and FourPhonon, phonon Boltzmann transport with three-phonon scattering and randomly sampled four-phonon processes, after a fit of force constants to given forces (24 atoms, 225 three-phonon q-points): 8.6 min on 16 vCPUs (AMD EPYC).", "Together these used 8.2 vCPU-hours."]}}